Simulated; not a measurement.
{"formula": "RhGe", "space_group": "Pnma", "property": "relaxed structure and ground state", "method": {"name": "PBEsol", "program": "dft", "in_general": "The crystal is relaxed with density functional theory in a plane-wave PAW code, using PBEsol, a GGA functional, with spin. DFT starts from a learned potential's guess (PET-MAD or PET-OMat) where that lies near the starting structure, and from the starting structure too where the guess goes far. A few collinear magnetic orders are tried wherever a moment survives, and the relaxation keeps the starting symmetry unless such an order lowers it. All this is at 0 K, for perfectly ordered crystals, without zero-point energy, spin–orbit coupling, a Hubbard U or long-range dispersion forces."}, "structure": {"cell": {"a": 5.661, "b": 3.254, "c": 6.438}, "sites": [["Rh", "4c", 0.0051, 0.25, 0.202], ["Ge", "4c", 0.1919, 0.25, 0.563]], "relaxed_in": "PBEsol", "starting_structure": "a measured one from the Crystallography Open Database", "before_relaxation": {"space_group": "Pnma", "cell": {"a": 5.7, "b": 3.25, "c": 6.48}, "sites": [["Rh", "4c", 0.007, 0.25, 0.202], ["Ge", "4c", 0.191, 0.25, 0.564]]}}, "values": {"volume_Å3_per_atom": 14.83, "density_g_per_cm3": 9.83, "formation_energy_eV_per_atom": -0.588, "band_gap_eV": 0.0, "magnetic_order": "none"}, "measured": ["Measured at an unlisted temperature: a = 5.700 Å, b = 3.250 Å and c = 6.480 Å (Wyckoff, Crystal Structures, volume 1, 1963; COD 9008941). The relaxed volume is 1.2% smaller. In the measured cell, the relaxed fractional coordinates put every atom within 0.02 Å of its measured place."], "notes_on_the_results": {"notes": ["Relaxed RhGe: space group Pnma, 8 atoms in the primitive cell, 14.83 Å³ per atom, 9.83 g/cm³", "Neighbours: Rh has 6 Ge at 2.46 to 2.55 Å and 4 Rh (2 at 2.90 and 2 at 3.07 Å). Ge has 6 Rh at 2.46 to 2.55 Å and 2 Ge at 2.83 Å.", "Formation energy: −0.588 eV per atom, from fcc Rh (space group Fm-3m) and Ge (space group Fd-3m).", "Magnetism: no moments. No lower state came from starting with parallel spins.", "Band gap (PBEsol): none, so it is a metal. The density of states at the Fermi level, averaged over about 0.1 eV, is 0.51 per eV per atom."]}, "run_times": {"this_calculation": ["PBEsol single point, 5 runs (8 atoms): from 5 s (270 k-points, light settings) to 10 s (270 k-points, spin-polarised, light settings) on 4 vCPUs, summing to 40 s.", "PBEsol relaxation (8 atoms, 320 k-points, 7 steps): 34 s on 4 vCPUs (Intel Xeon).", "PBEsol single point with band energies (8 atoms, 360 k-points, bands at 315 k-points): 30 s on 4 vCPUs (Intel Xeon).", "Together these used 6.9 vCPU-minutes."]}}